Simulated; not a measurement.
{"formula": "Mg15Cr", "space_group": "P-6m2", "property": "pair of antisites", "of": {"defect": "Cr and Mg on each other's sites", "charge": 0}, "method": {"name": "r²SCAN supercell, relaxed in a fixed cell", "program": "dft", "known_error": "It wasn't checked against measurement; in our tests larger cells changed it by up to 0.52 eV, and may change it by more where the two atoms aren't neighbours or leave their sites."}, "notes": ["Two nearby atoms of unlike elements, from among Cr and Mg, were exchanged in an antiferromagnetic supercell of 64 atoms that repeats every 12.0 Å, and all atoms were relaxed in the fixed cell.", "An element's sites are numbered in the order in which the structure lists them.", "The remaining notes are on the crystal's structure and ground state.", "r²SCAN puts the magnetic metals Cr, Fe and Co too low in energy beside many of their compounds, so one that has been made can seem unstable, most of all where that element is among its competing phases.", "r²SCAN can give a metal moments that are too large, or that the real one lacks, and can choose the wrong order."], "caution": "The crystal's structure or ground state is in some doubt; see the notes after the results.", "values": {"energy_to_exchange_two_nearby_atoms_eV": -0.12}, "structure": {"cell": {"a": 6.317, "c": 10.209}, "sites": [["Mg", "1a", 0, 0, 0], ["Mg", "2h", "1/3", "2/3", 0.2482], ["Mg", "3j", 0.5007, 0.4993, 0], ["Mg", "3k", 0.4993, 0.5007, 0.5], ["Mg", "6n", 0.8353, 0.1647, 0.2546], ["Cr", "1b", 0, 0, 0.5]], "relaxed_in": "r²SCAN", "starting_structure": "a calculated one from the Alexandria database"}, "ground_state": {"method": "r²SCAN", "program": "dft", "energy_above_hull_meV_per_atom": 34, "magnetic_order": "antiferromagnetic"}, "notes_on_the_results": {"notes": ["The cheapest pair is Cr–Mg4 (3.16 Å), whose exchange takes −0.12 eV. Since that is below zero, the crystal is lower with some atoms exchanged than in this order.", "The mean distance to the atoms that were nearest to each site goes from 3.12 to 3.17 Å with Mg on Cr's site (11 Mg and 1 Cr, which end at 3.09 to 3.27 Å) and from 3.14 to 3.10 Å with Cr on Mg4's site (11 Mg and 1 Cr, which end at 2.92 to 3.22 Å).", "The exchanged atoms' moments: Cr +4.0 μB, against −4.1 on its own site. Each is counted in a sphere whose size follows the atom's shortest bond, so part of a change can come from that. It has a net moment of 8.57 μB.", "A learned potential (PET-OMat) gave DFT its first guesses, and found no other low minimum by pushing the atoms around this pair, leaving aside any in which it goes back. Also relaxed: Cr–Mg2 (4.46 Å), 0.02 eV higher; Cr–Mg4 (3.15 Å), 0.02 eV higher; Cr–Mg5 (3.08 Å), 0.04 eV higher; Cr–Mg3 (6.00 Å), 0.06 eV higher; Cr–Mg1 (5.10 Å), 0.07 eV higher; Cr–Mg3 (6.01 Å), 0.07 eV higher; Cr–Mg5 (3.09 Å), 0.10 eV higher.", "The remaining notes are on the crystal's structure and ground state.", "A non-collinear magnetic order, of which none was calculated, is likely to be lower.", "In its magnetic order, a distortion strains the crystal by up to 0.2%, which is averaged out in the structure that is given."]}, "run_times": {"this_property": ["The learned potential PET-OMat, relaxations of a supercell with an antisite pair (64 atoms, 8 defect positions): 31 s on 16 vCPUs (AMD EPYC).", "r²SCAN relaxation in a fixed cell, 13 runs (64 atoms, 16 k-points, spin-polarised): from 63 s (6 steps) to 3.6 min (3 steps) on 16 vCPUs, summing to 23 min.", "r²SCAN single point, 18 runs (spin-polarised): from 46 s (32 atoms, 32 k-points) to 12 min (64 atoms, 5×5×5 k-mesh) on 16 vCPUs, summing to 78 min.", "Together these used 27 vCPU-hours.", "Its runs, timed or not, include those on the perfect crystal."]}}